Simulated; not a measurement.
{"formula": "Sr3Sb2", "space_group": "P-3m1", "property": "orbital make-up of the electronic states", "method": {"name": "r²SCAN+rVV10, with Löwdin's projections of the states", "program": "our DFT code", "known_error": "In our tests on 61 crystals, our DFT code and VASP agreed within 0.05 eV on a centre and 1 point on a share nine times in ten, but another choice of orbitals often changes a share by 10 to 60% of itself, and typically moves a centre by 0.1 eV, or by 0.3 for an early metal's d and 0.7 for a metal's p."}, "notes": ["Our DFT code projects the states on free atoms' orbitals, made orthogonal by Löwdin's method, and our own script averages over energy, so counts and shares are approximate.", "A shell's centre is the mean energy of the middle 80% of its filled states, over all its element's atoms, and its marks are the means around their 10% and 90% points. Its count includes its share of the bonds, so a formally empty shell has one too.", "Energies are from the valence-band top, and states are counted down to −17 eV. A shell may have gaps between its marks, so its centre is a mean and needn't be a level. Weight in a distant band can pull a mark far out, and the centre too.", "The shares of the highest filled and the lowest empty state are means over any states that are degenerate with them. Those within 0.3 eV can differ, since a flatter band nearby can outweigh that state.", "The rest of the states lies in shells that aren't named, such as most elements' outer s, or in no orbital, as between the atoms. Most metals' empty p shells aren't projected on, so their neighbours' counts and shares take in part of that weight.", "The empty d shell of Sr is projected on for the shares, and not for the counts.", "The d shell of Sr is wide enough to take in part of the neighbours' states, so its weight in the filled states can be too high.", "These states are calculated without spin–orbit coupling, which would split Sb 5p.", "The remaining notes are on the crystal's structure and ground state.", "Without spin–orbit coupling, a narrow gap in r²SCAN+rVV10 of a compound of Sb, Te, Hg or Tl can be too wide as well as too narrow."], "caution": "The crystal's structure or ground state is in some doubt; see the notes after the results.", "structure": {"cell": {"a": 5.556, "c": 7.133}, "sites": [["Sr", "1a", 0, 0, 0], ["Sr", "2d", "1/3", "2/3", 0.3134], ["Sb", "2d", "1/3", "2/3", 0.7862]], "relaxed_in": "r²SCAN+rVV10", "starting_structure": "a calculated one from the Alexandria database"}, "values": {"filled_shells": {"Sb 5s": {"electrons_per_atom": 1.8, "centre_eV": -8.45, "lower_mark_eV": -8.8, "upper_mark_eV": -8.0}, "Sb 5p": {"electrons_per_atom": 5.0, "centre_eV": -1.59, "lower_mark_eV": -2.6, "upper_mark_eV": -0.8}}, "shares_within_0.3_eV_of_the_valence_band_top_percent": {"Sb 5p": 78, "Sr 4d": 15, "Sb 5s": 3, "the rest": 3}, "shares_within_0.3_eV_of_the_conduction_band_bottom_percent": {"Sr 4d": 91, "Sb 5p": 5, "the rest": 3}, "shares_of_the_highest_filled_state_percent": {"Sb 5p": 86, "Sr 4d": 7, "Sb 5s": 4, "the rest": 3}, "shares_of_the_lowest_empty_state_percent": {"Sr 4d": 96, "Sb 5p": 1, "the rest": 2}}, "ground_state": {"method": "r²SCAN+rVV10", "program": "our DFT code", "energy_above_hull_meV_per_atom": 26, "magnetic_order": "none"}, "notes_on_the_results": {"notes": ["The remaining notes are on the crystal's structure and ground state.", "The crystal's relaxation began in space group C2/m with 15 atoms in the primitive cell, and ended within 0.03 Å of the higher symmetry of space group P-3m1.", "The crystal lies 26 meV per atom above another structure of this formula, one built by analogy with a form of Ca₂CdSb₂, in space group Pnma."]}, "run_times": {"this_property": ["Our DFT code, r²SCAN+rVV10 single point with density of states, 2 runs (5 atoms, 144 k-points, 1,152-point k-mesh for the density of states): 10 to 12 s each on 16 vCPUs (AMD EPYC).", "Of these, the runs added for the analysis of the shells (methods run: r²SCAN+rVV10) used 2.7 vCPU-minutes.", "Of these, the runs added for the analysis of the band edges (methods run: r²SCAN+rVV10) used 3.2 vCPU-minutes.", "A calculation may also rest on runs that weren't added for it."]}}